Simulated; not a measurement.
{"formula": "Sr4CoO6", "space_group": "R-3c", "property": "relaxed structure and formation energy", "method": {"name": "r²SCAN+U (U = 2.3 eV on Co)", "program": "dft", "known_error": "On oxides and halides with a U in our tests, it missed measured formation enthalpies by 0.03 eV per atom and volumes by 1% on average. Its competing phases and elements may have used any of our builds. Put on one zero, their energies agreed within 0.13 meV per atom in nine of ten, but about one magnetic run in fifty ended in another state."}, "notes": ["A learned potential took the relaxation's first steps, and DFT finished it. No distortion of lower symmetry was looked for, except any that an order of spins or orbitals brings, so the crystal may be unstable against one.", "The hull is built from a list of measured and predicted phases of these elements, in the same method. Most of those were relaxed by a learned potential and then loosely by DFT, which in a few left the potential's cell as it was.", "The energies of the metals with a U, and of O₂, F₂ and Cl₂, each have a shift that is fitted to measured formation enthalpies.", "A label such as Sr1 counts that element's sites, in the structure's order.", "The formation energy is relative to fcc Sr (ferromagnetic in r²SCAN, unlike the real metal; the moments lower that metal by about 8 meV per Sr atom), Co's fitted energy and O₂'s fitted energy.", "Our list of phases has no other structure of this formula, so none was compared.", "In our tests on oxides, the gap in r²SCAN with a U missed measured ones by 0.5 eV on average, and was about as often too wide as too narrow.", "r²SCAN+U can choose the wrong magnetic order, or give one to a crystal that really has none."], "caution": "Some of these results are doubtful; see the notes after them.", "structure": {"cell": {"a": 9.593, "c": 11.82}, "sites": [["Sr", "6a", 0, 0, 0.25], ["Sr", "18e", 0.3703, 0, 0.25], ["Co", "6b", 0, 0, 0], ["O", "36f", 0.0244, 0.1777, 0.4048]], "relaxed_in": "r²SCAN+U (U = 2.3 eV on Co)", "before_relaxation": {"source": "a guess, made by putting other elements into another crystal's structure, and relaxing or resizing it with learned potentials", "space_group": "R-3c", "cell": {"a": 9.601, "c": 11.795}, "sites": [["Sr", "6a", 0, 0, 0.25], ["Sr", "18e", 0.3705, 0, 0.25], ["Co", "6b", 0, 0, 0], ["O", "36f", 0.0249, 0.1778, 0.4053]]}}, "values": {"formation_energy_eV_per_atom": -2.539, "energy_above_hull_meV_per_atom": 20, "band_gap_eV": 1.49, "gap_is_direct": false, "least_direct_gap_eV": 1.71, "density_g_per_cm3": 5.35, "volume_Å3_per_atom": 14.27, "magnetic_order": "ferromagnetic", "kind_of_order_is_decided_in_this_method": false, "net_moment_μB_per_formula_unit": 1.0, "dimensions_of_bonding": 3, "is_polar": false, "nearest_neighbours_Å": {"Co–O": 1.96, "Sr–O": 2.43}, "neighbours": {"Sr1": "6 O at 2.43 Å [distorted SrO₆ trigonal prism]", "Sr2": "8 O at 2.55 to 2.69 Å", "Co": "6 O at 1.96 Å [CoO₆ octahedron]", "O": "1 Co at 1.96 Å and 5 Sr at 2.43 to 2.69 Å"}, "shortest_distances_of_other_pairs_Å": {"Sr–Co": 2.95, "Sr–Sr": 3.55}, "lowest_mixture_of_other_formulas": [{"formula": "SrO", "space_group": "Fm-3m", "share_of_atoms": 0.473, "formation_energy_eV_per_atom": -3.05, "structure_is_from": "the Materials Project"}, {"formula": "Sr6Co5O15", "space_group": "R3", "share_of_atoms": 0.473, "formation_energy_eV_per_atom": -2.112, "structure_is_from": "the Materials Project"}, {"formula": "SrO2", "space_group": "C2/c", "share_of_atoms": 0.054, "formation_energy_eV_per_atom": -2.196, "structure_is_from": "OQMD"}], "energy_above_that_mixture_meV_per_atom": 20}, "notes_on_the_results": {"notes": ["Another state ties with parallel spins, which are shown by convention.", "The lowest orders that were compared lie within 1 meV per magnetic atom of each other, so in this method the crystal would order only below about 10 K, if at all, unless other pairs of spins couple more strongly.", "Through its 6 O, Sr1 shares faces with 2 Co, edges with 9 Sr, and corners with 6 Sr (Sr–O–Sr 173°). Through its 8 O, Sr2 shares faces with 4 Sr and 2 Co, edges with 7 Sr, and corners with 6 Sr and 2 Co. Through its 6 O, Co shares faces with 8 Sr, and corners with 6 Sr.", "The SrO₂ in the mixture lies 9 meV per atom below a measured form, which is in space group I4/mmm (COD 1010114).", "The relaxed crystal is itself among the listed phases, one built by analogy with a form of Sr₄RhO₆.", "The magnetic order is undecided, since the lowest states are too close to rank with confidence.", "The gap depends on the order: in r²SCAN+U and on the same k-points, another state, with opposed spins and no net moment, has a gap that is 0.12 eV wider.", "Occupations of the d shells' natural orbitals, out of 1 for each spin, with U = 2.3 eV on Co: Co, majority 1.00 × 3, 0.60, 0.59 and minority 1.00, 0.99, 0.40, 0.38, 0.17.", "The electrons with a U may settle in several states, and this is the lowest that a search found in this cell. The orbitals with a U have less symmetry than the starting structure, and the atoms were free to follow.", "The band gap runs from the top of the valence bands at Γ in the minority spin to the bottom of the conduction bands at Γ in the other. The least direct gap within one spin lies at Γ."]}, "run_times": {"relaxation_and_ground_state": ["The learned potential PET-OMat, first guess at the structure, which DFT may not use (22 atoms): 7 s on 4 vCPUs (AMD EPYC).", "r²SCAN+U single point, 12 runs (22 atoms): from 12 s (32 k-points, light settings) to 43 s (32 k-points, spin-polarised) on 4 vCPUs (AMD EPYC), summing to 5.1 min.", "r²SCAN+U single point, 14 runs (spin-polarised): from 11 s (22 atoms, 32 k-points, light settings) to 74 s (44 atoms, 64 k-points) on 16 vCPUs (AMD EPYC), summing to 6.5 min.", "r²SCAN+U relaxation, 5 runs (spin-polarised): from 25 s (22 atoms, 54 k-points, 6 steps) to 82 s (44 atoms, 64 k-points, 2 steps) on 16 vCPUs (AMD EPYC), summing to 3.3 min.", "r²SCAN+U single point (22 atoms, 32 k-points, spin-polarised): 50 s on 4 vCPUs (AMD EPYC).", "r²SCAN+U search for the lowest filling of the orbitals, 2 runs (22 atoms, spin-polarised, light settings): 27 s (12 k-points) and 4.2 min (3×3×3 k-mesh) on 4 vCPUs (AMD EPYC).", "r²SCAN+U single point with band energies, 2 runs (22 atoms, 128 k-points, spin-polarised): 24 s (bands at 6 k-points) and 46 s (bands at 75 k-points) on 16 vCPUs (AMD EPYC).", "Together these used 3.7 vCPU-hours."]}}